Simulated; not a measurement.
{"formula": "SrPb2OsO6", "space_group": "P2_1/c", "property": "orbital make-up of the electronic states", "method": {"name": "r²SCAN, with Löwdin's projections of the states", "program": "our DFT code", "known_error": "In our tests on 61 crystals, our DFT code and VASP agreed within 0.05 eV on a centre and 1 point on a share nine times in ten, but another choice of orbitals often changes a share by 10 to 60% of itself, and typically moves a centre by 0.1 eV, or by 0.3 for an early metal's d and 0.7 for a metal's p."}, "notes": ["Our DFT code projects the states on free atoms' orbitals, made orthogonal by Löwdin's method, and our own script averages over energy, so counts and shares are approximate.", "A shell's centre is the mean energy of the middle 80% of its filled states, over all its element's atoms, and its marks are the means around their 10% and 90% points. Its count includes its share of the bonds, so a formally empty shell has one too.", "What a shell has below the lowest energy that is counted, as in the 2s bands of N, O and F, is left out, so its count can be short.", "Energies are from the Fermi level, and states are counted down to −12 eV, or −17 for Pb 6s. A shell may have gaps between its marks, so its centre is a mean and needn't be a level. Weight in a distant band can pull a mark far out, and the centre too.", "Densities of states are of both spins, and are converged to about 5%, except beside narrow peaks and in dips. Those at the Fermi level are averaged over about 0.1 eV, so beside a steep edge they take in its tail.", "The rest of the states lies in shells that aren't named, such as most elements' outer s, or in no orbital, as between the atoms. Most metals' empty p shells aren't projected on, so their neighbours' counts and shares take in part of that weight.", "The empty d shell of Sr is projected on for the shares, and not for the counts.", "The d shell of Sr is wide enough to take in part of the neighbours' states, so its weight at the Fermi level can be too high.", "These states are calculated without spin–orbit coupling, which would split Os 5d and Pb 6p.", "The remaining notes are on the crystal's structure and ground state.", "Without a U, r²SCAN can turn an insulating oxide or halide with moments into a metal.", "The magnetic orders were compared without spin–orbit coupling, which is strong on Os, and can change which is lowest.", "r²SCAN can give a metal moments that are too large, or that the real one lacks, and can choose the wrong order."], "structure": {"cell": {"a": 5.606, "b": 6.364, "c": 10.115, "beta": 123.24}, "sites": [["Sr", "2a", 0, 0, 0], ["Pb", "4e", 0.2188, 0.0514, 0.7234], ["Os", "2d", 0.5, 0, 0.5], ["O", "4e", 0.1861, 0.1583, 0.4831], ["O", "4e", 0.2574, 0.7394, 0.9313], ["O", "4e", 0.3699, 0.0659, 0.2833]], "relaxed_in": "r²SCAN", "starting_structure": "a calculated one from the Alexandria database"}, "values": {"filled_shells": {"Pb 6s": {"electrons_per_atom": 1.8, "centre_eV": -7.01, "lower_mark_eV": -8.9, "upper_mark_eV": -2.0}, "Pb 6p": {"electrons_per_atom": 1.0, "centre_eV": -4.01, "lower_mark_eV": -6.5, "upper_mark_eV": -1.2}, "Os 5d": {"electrons_per_atom": 5.1, "centre_eV": -5.15, "lower_mark_eV": -7.1, "upper_mark_eV": -0.5}, "O 2p": {"electrons_per_atom": 4.9, "centre_eV": -3.79, "lower_mark_eV": -6.7, "upper_mark_eV": -1.9}}, "states_at_the_fermi_level_per_eV_per_atom": 0.23, "mean_states_per_eV_per_atom_in_ranges_from_the_fermi_level": {"−1.5 to 0 eV": 0.18, "−0.3 to 0 eV": 0.25, "0 to 0.3 eV": 0.29, "0 to 1.5 eV": 0.27}, "shares_at_the_fermi_level_percent": {"O 2p": 47, "Os 5d": 40, "Pb 6p": 5, "Pb 6s": 4, "Sr 4d": 1, "the rest": 2}, "states_at_the_fermi_level_per_eV_per_atom_of_its_element": {"Sr 4d": 0.035, "Pb 6s": 0.045, "Pb 6p": 0.06, "Os 5d": 0.93, "O 2p": 0.19}}, "ground_state": {"method": "r²SCAN", "program": "our DFT code", "energy_above_hull_meV_per_atom": 29, "magnetic_order": "ferromagnetic"}, "notes_on_the_results": {"notes": ["Within 1.5 eV of the Fermi level the density of states, per eV and atom and averaged over about 0.1 eV, is highest (0.40) at the lower end of that range. Within 1.5 eV of the Fermi level it is lowest (0.011) at −1.05 eV."]}, "run_times": {"this_property": ["Our DFT code, r²SCAN single point with density of states, 2 runs (20 atoms, 210 k-points, 1,056-point k-mesh for the density of states, spin-polarised): 87 to 89 s each on 16 vCPUs (AMD EPYC).", "Of these, the runs added for the analysis of the shells (methods run: r²SCAN) used 23 vCPU-minutes.", "Of these, the runs added for the analysis of the Fermi level (methods run: r²SCAN) used 24 vCPU-minutes.", "A calculation may also rest on runs that weren't added for it."]}}